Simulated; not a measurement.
{"formula": "YTiRh2", "space_group": "P4/mmm", "property": "relaxed structure and formation energy", "method": {"name": "r²SCAN", "program": "dft", "known_error": "On alloys and other crystals with few anions or none in our tests, it missed measured formation enthalpies by 0.05 eV per atom and volumes by 1.5% on average. Its competing phases and elements may have used any of our builds. Put on one zero, their energies agreed within 0.13 meV per atom in nine of ten, but about one magnetic run in fifty ended in another state."}, "notes": ["A learned potential took the relaxation's first steps, and DFT finished it. No distortion of lower symmetry was looked for, except any that an order of spins or orbitals brings, so the crystal may be unstable against one.", "The hull is built from a list of measured and predicted phases of these elements, in the same method. Most of those were relaxed by a learned potential and then loosely by DFT, which in a few left the potential's cell as it was.", "In our tests the cohesive energies of 22 transition metals missed by 0.4 eV per atom on average, and a compound carries its elements' errors in proportion.", "The states at the Fermi level are averaged over about 0.1 eV.", "The formation energy is relative to hcp Y (ferromagnetic in r²SCAN, unlike the real metal; the moments lower that metal by about 40 meV per Y atom), ω-Ti (lower in r²SCAN than its usual form) and fcc Rh.", "Our list of phases has no other structure of this formula, so none was compared."], "structure": {"cell": {"a": 3.138, "c": 7.009}, "sites": [["Y", "1a", 0, 0, 0], ["Ti", "1b", 0, 0, 0.5], ["Rh", "2h", 0.5, 0.5, 0.2914]], "relaxed_in": "r²SCAN", "before_relaxation": {"source": "a calculated one from the Alexandria database", "space_group": "P4/mmm", "cell": {"a": 3.178, "c": 6.954}, "sites": [["Y", "1a", 0, 0, 0], ["Ti", "1b", 0, 0, 0.5], ["Rh", "2h", 0.5, 0.5, 0.2892]]}}, "values": {"formation_energy_eV_per_atom": -0.803, "energy_above_hull_meV_per_atom": 41, "cohesive_energy_eV_per_atom": 5.72, "band_gap_eV": 0.0, "states_at_fermi_level_per_eV_per_atom": 0.7, "unenhanced_sommerfeld_coefficient_mJ_per_K2_per_mol_of_atoms": 1.65, "density_g_per_cm3": 8.25, "volume_Å3_per_atom": 17.25, "magnetic_order": "none", "dimensions_of_bonding": 3, "is_polar": false, "nearest_neighbours_Å": {"Ti–Rh": 2.66, "Y–Rh": 3.02}, "neighbours": {"Y": "8 Rh at 3.02 Å, 4 Y at 3.14 Å and 2 Ti at 3.50 Å", "Ti": "8 Rh at 2.66 Å, 4 Ti at 3.14 Å and 2 Y at 3.50 Å", "Rh": "4 Ti at 2.66 Å, 5 Rh (1 at 2.92 and 4 at 3.14 Å) and 4 Y at 3.02 Å"}, "lowest_mixture_of_other_formulas": [{"formula": "YRh", "space_group": "Pm-3m", "share_of_atoms": 0.5, "formation_energy_eV_per_atom": -0.874, "structure_is_from": "the Materials Project"}, {"formula": "TiRh", "space_group": "Cmcm", "share_of_atoms": 0.5, "formation_energy_eV_per_atom": -0.814, "structure_is_by_analogy": true}], "energy_above_that_mixture_meV_per_atom": 41}, "notes_on_the_results": {"notes": ["No lower state came from starting with parallel or opposed spins. The first, coarse run had moments, which died in the relaxation."]}, "run_times": {"relaxation_and_ground_state": ["The learned potential PET-MAD, first guess at the structure, which DFT may not use (4 atoms): 12 s on 4 vCPUs (AMD EPYC).", "r²SCAN single point, 16 runs: from 5 s (4 atoms, 512 k-points, light settings) to 19 s (8 atoms, 256 k-points, spin-polarised, light settings) on 4 vCPUs (AMD EPYC), summing to 2.9 min.", "r²SCAN relaxation, 2 runs (4 atoms, 576 k-points, spin-polarised, 4 steps): 16 to 17 s each on 4 vCPUs (AMD EPYC).", "r²SCAN relaxation (4 atoms, 3,072 k-points, 5 steps): 10 s on 16 vCPUs (Intel Xeon).", "r²SCAN single point with band energies (4 atoms, 648 k-points, bands at 286 k-points): 9 s on 4 vCPUs (AMD EPYC).", "Together these used 18 vCPU-minutes."]}}